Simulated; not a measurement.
{"series": "Guests in place of Co at the coincidence interface of Si-terminated CoSi2(111) with Si-terminated 3C-SiC(111)", "what_changes": "the guest", "about": "These values are gathered from the members' own records, and the series may have further members that aren't given here. A pair of members is compared in the methods that have both. The methods disagree on it if two put it in opposite orders, each by more than any stated margin, and it's otherwise too close to tell if one is within that margin. Signs are counted likewise. A percentage is null where the mean size is within the margin. Agreement between methods doesn't show that they're right.", "quantities": [{"quantity": "segregation energy, in eV: the guest's lowest form at the interface less its lowest in the bulk, so negative where it's bound", "methods_and_checks": [{"for": ["Al in place of Co", "Si in place of Co", "P in place of Co", "Cu in place of Co", "Ru in place of Co"], "about": "r²SCAN relaxations, from a learned potential's search, with the other methods as single points on those structures, scaled to their own lattices. They're at 0 K, with one guest in a small periodic cell. A guest is kept to its named sort of site, in the bulk too, though it may prefer another. In our tests on 6 cases at interfaces, twice the area moved the lowest segregation energy by 0.04 eV on average (8% of the mean size, and at most 0.11 eV), and the change in the work of separation by 0.07 eV on average (8% of the mean size, and at most 0.18 eV). Harder searches on other potentials found a form over 0.05 eV lower, in the bulk or at the interface, in none of 20 random cases, and on the faces in 4 of 20. None of those tests had a compound wire or SiO2. Too few measurements could be compared to pass or fail our segregation energies at interfaces. Against the only one, a loosely measured enthalpy at Al's interface with Al₂O₃, r²SCAN bound the guest too weakly, by 57% of the measured size."}, {"for": ["S in place of Co", "Cl in place of Co", "Ti in place of Co"], "about": "r²SCAN relaxations, from a learned potential's search, with the other methods as single points on those structures, scaled to their own lattices. They're at 0 K, with one guest in a small periodic cell. A guest is kept to its named sort of site, in the bulk too, though it may prefer another. In our tests on 6 cases at interfaces, twice the area moved the lowest segregation energy by 0.04 eV on average (8% of the mean size, and at most 0.11 eV), and the change in the work of separation by 0.07 eV on average (8% of the mean size, and at most 0.18 eV). Harder searches on other potentials found a form over 0.05 eV lower, in the bulk or at the interface, in none of 20 random cases, and on the faces in 4 of 20. None of those tests had a compound wire or SiO2. The perfect crystal's energy, from which a segregation energy counts, is corrected to a cell of 324 sites, by r²SCAN's change there, in every method. Too few measurements could be compared to pass or fail our segregation energies at interfaces. Against the only one, a loosely measured enthalpy at Al's interface with Al₂O₃, r²SCAN bound the guest too weakly, by 57% of the measured size."}, {"for": ["Mn in place of Co"], "about": "r²SCAN relaxations, from a learned potential's search, with the other methods as single points on those structures, scaled to their own lattices. They're at 0 K, with one guest in a small periodic cell. A guest is kept to its named sort of site, in the bulk too, though it may prefer another. In our tests on 6 cases at interfaces, twice the area moved the lowest segregation energy by 0.04 eV on average (8% of the mean size, and at most 0.11 eV), and the change in the work of separation by 0.07 eV on average (8% of the mean size, and at most 0.18 eV). Harder searches on other potentials found a form over 0.05 eV lower, in the bulk or at the interface, in none of 20 random cases, and on the faces in 4 of 20. None of those tests had a compound wire or SiO2. Too few measurements could be compared to pass or fail our segregation energies at interfaces. Against the only one, a loosely measured enthalpy at Al's interface with Al₂O₃, r²SCAN bound the guest too weakly, by 57% of the measured size."}], "members": [{"member": "Al in place of Co", "r²SCAN": -0.85, "PBEsol": -0.95, "RPBE": -0.87}, {"member": "Si in place of Co", "r²SCAN": -0.13, "PBEsol": -0.23, "RPBE": -0.18}, {"member": "P in place of Co", "r²SCAN": -0.25, "PBEsol": -0.3, "RPBE": -0.29}, {"member": "S in place of Co", "r²SCAN": -0.42, "PBEsol": -0.43, "RPBE": -0.5}, {"member": "Cl in place of Co", "note": "A form at the interface that relaxed about 0.4 eV lower isn't counted, since in it the guest or a host's atom moved to the other element's site.", "r²SCAN": -0.68, "PBEsol": -0.71, "RPBE": -0.75}, {"member": "Ti in place of Co", "note": "A form that counts at the interface moves three or more of the host's atoms by over 0.6 Å in this narrow cell, so its energy may depend on the coverage. ", "r²SCAN": -0.55, "PBEsol": -0.7, "RPBE": -0.59}, {"member": "Mn in place of Co", "r²SCAN": -0.5, "RPBE": -0.42}, {"member": "Cu in place of Co", "r²SCAN": -0.28, "PBEsol": -0.31, "RPBE": -0.31}, {"member": "Ru in place of Co", "r²SCAN": -0.78, "PBEsol": -0.73, "RPBE": -0.69}], "agreement": {"margin": 0.05, "all methods": {"on_each_member's_sign": {"agree": 9, "disagree": 0}, "on_each_pair's_order": {"agree": 30, "disagree": 2, "too_close_to_tell": 4}}, "RPBE against r²SCAN": {"on_each_member's_sign": {"agree": 9, "disagree": 0}, "on_each_pair's_order": {"agree": 32, "disagree": 2, "too_close_to_tell": 2}, "mean_difference": -0.0178, "mean_absolute_difference_as_percent_of_the_mean_size": 11.3, "mean_absolute_difference_in_changes_between_members_as_percent_of_their_mean_size": 22.2}, "PBEsol against r²SCAN": {"on_each_member's_sign": {"agree": 8, "disagree": 0}, "on_each_pair's_order": {"agree": 24, "disagree": 0, "too_close_to_tell": 4}, "mean_difference": -0.0525, "mean_absolute_difference_as_percent_of_the_mean_size": 13.2, "mean_absolute_difference_in_changes_between_members_as_percent_of_their_mean_size": 23.1}}}, {"quantity": "change in the ideal work of separation, in eV for each guest, when the interface is parted into two free faces, with the guest on the face of the wire", "methods_and_checks": [{"for": ["Al in place of Co", "Si in place of Co", "P in place of Co", "S in place of Co", "Cl in place of Co", "Ti in place of Co", "Cu in place of Co", "Ru in place of Co"], "about": "r²SCAN relaxations, from a learned potential's search, with the other methods as single points on those structures, scaled to their own lattices. They're at 0 K, with one guest in a small periodic cell. A guest is kept to its named sort of site, in the bulk too, though it may prefer another. In our tests on 6 cases at interfaces, twice the area moved the lowest segregation energy by 0.04 eV on average (8% of the mean size, and at most 0.11 eV), and the change in the work of separation by 0.07 eV on average (8% of the mean size, and at most 0.18 eV). Harder searches on other potentials found a form over 0.05 eV lower, in the bulk or at the interface, in none of 20 random cases, and on the faces in 4 of 20. None of those tests had a compound wire or SiO2. This sort missed its lab check, of the sign of a guest's effect on adhesion. With the guest in the lowest form that counted on either face, r²SCAN (in some cases r²SCAN+rVV10) had the right sign in 12 of 13 cases where it lowers a measured adhesion, and in 6 of 11 where it raises one (3 of 11 before we found values on oxides' faces unsound, and stopped counting them). With the guest kept on the wire's face those were 9 of 13 and 9 of 11. Most of the measurements are loose, and a bare face can be far more reactive than a real one."}, {"for": ["Mn in place of Co"], "about": "r²SCAN relaxations, from a learned potential's search, with the other methods as single points on those structures, scaled to their own lattices. They're at 0 K, with one guest in a small periodic cell. A guest is kept to its named sort of site, in the bulk too, though it may prefer another. In our tests on 6 cases at interfaces, twice the area moved the lowest segregation energy by 0.04 eV on average (8% of the mean size, and at most 0.11 eV), and the change in the work of separation by 0.07 eV on average (8% of the mean size, and at most 0.18 eV). Harder searches on other potentials found a form over 0.05 eV lower, in the bulk or at the interface, in none of 20 random cases, and on the faces in 4 of 20. None of those tests had a compound wire or SiO2. This sort missed its lab check, of the sign of a guest's effect on adhesion. With the guest in the lowest form that counted on either face, r²SCAN (in some cases r²SCAN+rVV10) had the right sign in 12 of 13 cases where it lowers a measured adhesion, and in 6 of 11 where it raises one (3 of 11 before we found values on oxides' faces unsound, and stopped counting them). With the guest kept on the wire's face those were 9 of 13 and 9 of 11. Most of the measurements are loose, and a bare face can be far more reactive than a real one."}], "members": [{"member": "Al in place of Co", "note": "In r²SCAN, PBEsol and RPBE, on the faces, the cell without the guest is magnetic, and the guest can change its moments. ", "r²SCAN": -1.11, "PBEsol": -0.97, "RPBE": -0.83}, {"member": "Si in place of Co", "note": "In r²SCAN, PBEsol and RPBE, on the faces, the cell without the guest is magnetic, and the guest can change its moments.", "r²SCAN": -1.49, "PBEsol": -1.38, "RPBE": -1.28}, {"member": "P in place of Co", "note": "In r²SCAN, PBEsol and RPBE, on the faces, the cell without the guest is magnetic, and the guest can change its moments.", "r²SCAN": -1.48, "PBEsol": -1.37, "RPBE": -1.28}, {"member": "S in place of Co", "note": "In r²SCAN, PBEsol and RPBE, on the faces, the cell without the guest is magnetic, and the guest can change its moments.", "r²SCAN": -1.81, "PBEsol": -1.61, "RPBE": -1.63}, {"member": "Cl in place of Co", "note": "A form at the interface that relaxed about 0.4 eV lower isn't counted, since in it the guest or a host's atom moved to the other element's site. In r²SCAN, PBEsol and RPBE, on the faces, the cell without the guest is magnetic, and the guest can change its moments.", "r²SCAN": -3.22, "PBEsol": -2.77, "RPBE": -2.93}, {"member": "Ti in place of Co", "note": "A form that counts at the interface moves three or more of the host's atoms by over 0.6 Å in this narrow cell, so its energy may depend on the coverage. In r²SCAN, PBEsol and RPBE, on the faces, the cell without the guest is magnetic, and the guest can change its moments. ", "r²SCAN": -0.11, "PBEsol": 0.15, "RPBE": 0.04}, {"member": "Mn in place of Co", "r²SCAN": -0.14, "RPBE": 0.11}, {"member": "Cu in place of Co", "note": "In r²SCAN, PBEsol and RPBE, on the faces, the cell without the guest is magnetic, and the guest can change its moments.", "r²SCAN": -0.34, "PBEsol": -0.33, "RPBE": -0.31}, {"member": "Ru in place of Co", "note": "In r²SCAN, PBEsol and RPBE, on the faces, the cell without the guest is magnetic, and the guest can change its moments. ", "r²SCAN": 0.15, "PBEsol": 0.22, "RPBE": 0.21}], "agreement": {"margin": 0.05, "all methods": {"on_each_member's_sign": {"agree": 7, "disagree": 2}, "on_each_pair's_order": {"agree": 34, "disagree": 0, "too_close_to_tell": 2}}, "RPBE against r²SCAN": {"on_each_member's_sign": {"agree": 7, "disagree": 1, "too_close_to_tell": 1}, "on_each_pair's_order": {"agree": 34, "disagree": 0, "too_close_to_tell": 2}, "mean_difference": 0.183, "mean_absolute_difference_as_percent_of_the_mean_size": 16.8, "mean_absolute_difference_in_changes_between_members_as_percent_of_their_mean_size": 8.6}, "PBEsol against r²SCAN": {"on_each_member's_sign": {"agree": 7, "disagree": 1}, "on_each_pair's_order": {"agree": 27, "disagree": 0, "too_close_to_tell": 1}, "mean_difference": 0.169, "mean_absolute_difference_as_percent_of_the_mean_size": 13.9, "mean_absolute_difference_in_changes_between_members_as_percent_of_their_mean_size": 12.1}}}, {"quantity": "change in the ideal work of separation, in eV for each guest, when the interface is parted into two free faces, with the guest on the face of the other material", "methods_and_checks": [{"for": ["Al in place of Co", "Ti in place of Co", "Ru in place of Co"], "about": "r²SCAN relaxations, from a learned potential's search, with the other methods as single points on those structures, scaled to their own lattices. They're at 0 K, with one guest in a small periodic cell. A guest is kept to its named sort of site, in the bulk too, though it may prefer another. In our tests on 6 cases at interfaces, twice the area moved the lowest segregation energy by 0.04 eV on average (8% of the mean size, and at most 0.11 eV), and the change in the work of separation by 0.07 eV on average (8% of the mean size, and at most 0.18 eV). Harder searches on other potentials found a form over 0.05 eV lower, in the bulk or at the interface, in none of 20 random cases, and on the faces in 4 of 20. None of those tests had a compound wire or SiO2. This sort missed its lab check, of the sign of a guest's effect on adhesion. With the guest in the lowest form that counted on either face, r²SCAN (in some cases r²SCAN+rVV10) had the right sign in 12 of 13 cases where it lowers a measured adhesion, and in 6 of 11 where it raises one (3 of 11 before we found values on oxides' faces unsound, and stopped counting them). With the guest kept on the wire's face those were 9 of 13 and 9 of 11. Most of the measurements are loose, and a bare face can be far more reactive than a real one."}, {"for": ["Mn in place of Co"], "about": "r²SCAN relaxations, from a learned potential's search, with the other methods as single points on those structures, scaled to their own lattices. They're at 0 K, with one guest in a small periodic cell. A guest is kept to its named sort of site, in the bulk too, though it may prefer another. In our tests on 6 cases at interfaces, twice the area moved the lowest segregation energy by 0.04 eV on average (8% of the mean size, and at most 0.11 eV), and the change in the work of separation by 0.07 eV on average (8% of the mean size, and at most 0.18 eV). Harder searches on other potentials found a form over 0.05 eV lower, in the bulk or at the interface, in none of 20 random cases, and on the faces in 4 of 20. None of those tests had a compound wire or SiO2. This sort missed its lab check, of the sign of a guest's effect on adhesion. With the guest in the lowest form that counted on either face, r²SCAN (in some cases r²SCAN+rVV10) had the right sign in 12 of 13 cases where it lowers a measured adhesion, and in 6 of 11 where it raises one (3 of 11 before we found values on oxides' faces unsound, and stopped counting them). With the guest kept on the wire's face those were 9 of 13 and 9 of 11. Most of the measurements are loose, and a bare face can be far more reactive than a real one."}], "members": [{"member": "Al in place of Co", "note": "In r²SCAN, PBEsol and RPBE, on the faces, the cell without the guest is magnetic, and the guest can change its moments. ", "r²SCAN": -1.31, "PBEsol": -1.47, "RPBE": -1.27}, {"member": "Ti in place of Co", "note": "A form that counts at the interface moves three or more of the host's atoms by over 0.6 Å in this narrow cell, so its energy may depend on the coverage. In r²SCAN, PBEsol and RPBE, on the faces, the cell without the guest is magnetic, and the guest can change its moments. ", "r²SCAN": 0.62, "PBEsol": 0.89, "RPBE": 0.68}, {"member": "Mn in place of Co", "r²SCAN": 0.48, "RPBE": 0.65}, {"member": "Ru in place of Co", "note": "In r²SCAN, PBEsol and RPBE, on the faces, the cell without the guest is magnetic, and the guest can change its moments. ", "r²SCAN": 1.74, "PBEsol": 1.78, "RPBE": 1.49}], "agreement": {"margin": 0.05, "all methods": {"on_each_member's_sign": {"agree": 4, "disagree": 0}, "on_each_pair's_order": {"agree": 5, "disagree": 0, "too_close_to_tell": 1}}, "RPBE against r²SCAN": {"on_each_member's_sign": {"agree": 4, "disagree": 0}, "on_each_pair's_order": {"agree": 5, "disagree": 0, "too_close_to_tell": 1}, "mean_difference": 0.005, "mean_absolute_difference_as_percent_of_the_mean_size": 12.5, "mean_absolute_difference_in_changes_between_members_as_percent_of_their_mean_size": 13.8}, "PBEsol against r²SCAN": {"on_each_member's_sign": {"agree": 3, "disagree": 0}, "on_each_pair's_order": {"agree": 3, "disagree": 0}, "mean_difference": 0.05, "mean_absolute_difference_as_percent_of_the_mean_size": 12.8, "mean_absolute_difference_in_changes_between_members_as_percent_of_their_mean_size": 14.1}}}]}